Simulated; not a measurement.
{"formula": "Hf2IrSi2", "space_group": "Immm", "property": "optical response and colour of a metal", "method": {"name": "r²SCAN", "program": "dft", "known_error": "In our tests on 21 metals, its reflectance near 633 nm missed the measured one by 4 percentage points in the median, but by 19 to 28 in copper, TiN and AuAl₂, and in an earlier test by 38 in VN."}, "notes": ["The spectrum is that of independent particles, without local fields or spin–orbit coupling. The free electrons' damping isn't calculated, but taken as 0.1 eV. The transitions between bands are smeared by 0.1 eV, and their lifetimes, which would smooth peaks and dips, are left out.", "A reflectance is a flat surface's at normal incidence, and the colour is that of its mirror reflection in daylight. They and ε are means over polarisations. The film is free-standing and has that mean ε, and the sunlight is AM1.5G. The sphere is far smaller than the wavelength, and a value for a range is a mean over photon energy.", "The lowest plasmon is taken as the first energy at which ε₁ rises through zero with an ε₂ under 2, or under 5 if that zero is sharp. The strongest peak of energy loss can lie far higher. Over 8 eV ε₁ often grazes zero, so the plasmon can be many eV wide, and another zero could have counted. Its energy hasn't been tested against measurement."], "values": {"unscreened_plasma_energy_of_free_electrons_eV": 3.9, "least_unscreened_plasma_energy_over_polarisations_eV": 3.01, "polarisation_of_plasmon_and_onset": "along a", "lowest_plasmon_eV": 20.54, "interband_onset_eV": null, "reflectance_percent": {"450 nm": 45, "550 nm": 46, "633 nm": 51, "650 nm": 52}, "permittivity_at_633_nm": {"ε1": 0.41, "ε2": 16}, "interband_ε2": {"0.5 eV": 43, "0.75 eV": 34, "1 eV": 35, "1.25 eV": 31, "1.5 eV": 24, "2 eV": 16, "3 eV": 12, "5 eV": 10}, "colour_CIELAB": {"L*": 74, "a*": 2, "b*": 2, "C*": 3}, "sunlight_absorbed_by_an_opaque_piece_percent": 46, "daylight_through_a_10_nm_film_percent": 29, "width_of_hyperbolic_range_eV": 0.0, "absorption_of_a_small_sphere_in_water_um2_per_um3": {"400 to 700 nm": 15, "700 to 1350 nm": 4.7}, "mean_interband_ε2_from_800_to_2500_nm": 33}, "structure": {"cell": {"a": 3.769, "b": 5.283, "c": 8.151}, "sites": [["Hf", "4i", 0, 0, 0.2931], ["Ir", "2b", 0, 0.5, 0.5], ["Si", "4g", 0, 0.2763, 0]], "relaxed_in": "r²SCAN", "starting_structure": "a calculated one from the Alexandria database"}, "ground_state": {"method": "r²SCAN", "program": "dft", "energy_above_hull_meV_per_atom": 45, "magnetic_order": "none"}, "notes_on_the_results": {"notes": ["The free electrons' plasma energy is 3.90 eV (4.9 along a, 3.6 along b and 3.0 along c). The plasmon is given for light polarised along a, where the crystal conducts best. That polarisation's ε₁ first rises through zero at 2.96 eV, but with an ε₂ of 12 that is too damped to count as a plasmon. The lowest zero that is sharp, or has little loss, is the plasmon at 20.54 eV.", "For light polarised along a, the ε₂ of the transitions between bands is already over 1 at 0.3 eV, the lowest energy that is looked at, so no onset is given. A clear window, in which it stays under 1 just above the plasmon, is looked for only where the plasmon lies under 5 eV.", "At 633 nm, by axis, ε is −4.6 + 15i along a, 3.1 + 19i along b and 2.8 + 15i along c. Depending on the polarisation, it reflects 56% along a, 50% along b and 46% along c, a contrast of 10 points.", "The absorption of a small sphere of it in water has no strong, clear peak between 0.5 and 5 eV, but rises to 39 μm² per μm³ by 5 eV. The sphere's plasmon needs ε₁ near −3.5 and a small ε₂.", "From 0.59 eV to 2.95 eV, ε₁ is negative for one polarisation and positive for another, and that is the widest of several such stretches. But to count as hyperbolic it has to be larger in size than ε₂ in both, and no such range is 0.05 eV wide. Within that stretch it comes nearest at 1.24 eV, where ε is −19 + 43i along a, 5.4 + 27i along b and 12 + 26i along c.", "The remaining notes are on the crystal's structure and ground state.", "The crystal lies 45 meV per atom above another structure of this formula, one from Alexandria in space group P4/mbm."]}, "run_times": {"this_property": ["r²SCAN single point with independent-particle optics (5 atoms, 768 k-points, 384-point k-mesh for the optics, 80 bands, k·p interpolation between the k-points): 43 s on 4 vCPUs (AMD EPYC)."]}}